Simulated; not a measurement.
{"formula": "SbF3", "space_group": "Ama2", "property": "refractive index and optical absorption", "method": {"name": "r²SCAN+rVV10 by independent particles, moved to HSE06's gap, without excitons, local fields, phonons or spin–orbit coupling", "program": "dft", "known_error": "In our tests on 54 crystals with direct gaps over 1.2 eV, it missed the refractive index measured below the gap by 3% on average, while Abbe numbers were about a quarter too high, and absorption near the edge was often only half the measured."}, "notes": ["Local fields would lower the index and the absorption most for light polarised perpendicular to its chains.", "The onsets rest on HSE06's gap, which is too narrow in such halides, and leave out excitons, which lower a real edge and so take back part of that error. In our tests on five, that gap lay from 1.5 eV under the measured edge of absorption to 0.3 above it.", "Coordinates of k are in the reciprocal axes of the conventional cell.", "The remaining notes are on the crystal's structure and ground state.", "The gap of a halide in r²SCAN+rVV10 is typically 25 to 35% too narrow, by our tests."], "caution": "Some of these results are doubtful; see the notes after them.", "structure": {"cell": {"a": 7.207, "b": 7.296, "c": 4.722}, "sites": [["Sb", "4b", 0.25, 0.2061, 0], ["F", "4b", 0.25, 0.4616, 0.1397], ["F", "8c", 0.0715, 0.2945, 0.7154]], "relaxed_in": "r²SCAN+rVV10", "starting_structure": "a measured one from the Crystallography Open Database"}, "values": {"refractive_index_at_long_wavelengths": 1.7, "electronic_permittivity": 2.9, "refractive_index_at_589_nm": 1.73, "refractive_index_at_589_nm_by_polarisation": {"along a": 1.77, "along b": 1.7, "along c": 1.72}, "birefringence_at_long_wavelengths": 0.063, "birefringence_at_589_nm": 0.071, "abbe_number": 34, "onset_of_direct_absorption_at_1_per_μm_eV": 6.35, "onset_above_band_gap_eV": 0.5, "onset_of_direct_absorption_at_10_per_μm_eV": 6.36, "direct_absorption_at_589_nm_per_μm": 0, "efficiency_of_an_ideal_solar_cell_0.5_μm_thick_by_direct_absorption_percent": 0.0}, "measured": ["Measured: refractive index 1.587 (powder, at 589 nm, least principal value, grain immersion in white light).", "Measured: refractive index 1.629 (powder, at 589 nm, greatest principal value, grain immersion in white light).", "Measured: refractive index 1.62 (at 589 nm, middle principal value).", "Measured: refractive index 1.667 (at 589 nm, greatest principal value).", "Measured: refractive index 1.574 (at 589 nm, least principal value).", "Measured: refractive index 1.615 (powder, at 589 nm, middle principal value, grain immersion in white light)."], "ground_state": {"method": "r²SCAN+rVV10", "program": "dft", "energy_above_hull_meV_per_atom": 0, "magnetic_order": "none"}, "notes_on_the_results": {"notes": ["Every transition is moved up by 0.82 eV, which makes the least direct gap 6.35 eV, as in HSE06. The band gap in HSE06 is 5.86 eV, and without phonons nothing is absorbed between the two.", "The transition across r²SCAN+rVV10's least direct gap, at a point near k = (0.25, 0.75, 0), is allowed: its Kane energy 2|p|²/m is 3.21 eV, as a mean over polarisations (4.9 along a, 3.3 along b and 1.5 along c).", "Up to 13 eV, the mean ε₂, smoothed by 0.1 eV, has peaks of 6.5 at 6.7 eV, 3.2 at 9.9 eV and 1.9 at 11.5 eV.", "Spin–orbit coupling, which is left out, narrows the least direct gap by 0.33 eV, and may move the onsets by as much.", "The remaining notes are on the crystal's structure and ground state.", "Its volume ends 7% smaller than in the measured structure from which it began. The calculation leaves out thermal and zero-point expansion."]}, "run_times": {"this_property": ["HSE06 single point with band energies (8 atoms, 63 k-points, bands at 6 k-points): 19 s on 16 vCPUs (AMD EPYC).", "r²SCAN+rVV10 single point with independent-particle optics (8 atoms, 144 k-points, 72-point k-mesh for the optics, 65 bands, k·p interpolation between the k-points): 31 s on 4 vCPUs (AMD EPYC).", "r²SCAN+rVV10 single point with independent-particle optics (8 atoms, 144 k-points, 1 k-point for the optics, 19 empty bands): 17 s on 4 vCPUs (AMD EPYC).", "Together these used 8.3 vCPU-minutes."]}}